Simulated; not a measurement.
{"material": "CuPd(110) on Nb₂O₅(111) (B-type pentoxide structure)", "family": "metal films on oxides and halides", "design": {"metal": "CuPd(110)", "substrate": "Nb2O5(111)"}, "interface": "CuPd(110) on Nb₂O₅(111) (B-type pentoxide structure)", "metal_structure": "caesium chloride", "model": "A clean film on a clean face, at 0 K. It is strained to a common cell with at least six of its atoms to a layer, and never to a smaller one or a multiple of that, even where the two lattices match, so it usually meets the face at many different sites. The work of adhesion is the work to part them, or twice the metal's surface energy if that is less. The contact angle follows from it by the Young–Dupré equation.", "method": "r²SCAN+rVV10 with PAW at 450 eV, in the DFT code. The learned potential PET-MAD searched for the face's reconstruction and the film's placing, and DFT relaxed the lowest that it found, with the ceramic's lower half held and the film's outer layers rigid. There is no dipole correction. Each material's crystal and surface energy, and an insulator's band edges, were calculated once beforehand, and aren't among this design's timed runs.", "check_against_measurements": {"summary": "The work of adhesion was compared with published wetting, mostly read at second hand (Harding 1970, Ogino 1973, Li 1992, Gladkikh 2015, and others). Nearly all is of liquid drops, whose works were divided by 0.78, the median ratio of the liquids' measured tensions to the calculated surface energies. On 46 pairs, changes were 0.73 J/m² off, against 0.84 for predicting none, but changes of substrate alone were no better than predicting none, and Fe, Co and Ni on silica came out about 1 J/m² too low. So the least change is supported only for a change of metal. A single contact angle, fitted to all pairs, does better, at 0.60. Pairs that reacted in the laboratory were left out, though some are allowed here, such as Ti on MgO. The angle was not scored, and the height and the barrier are unchecked. Three pairs that were found later, on Y₂O₃ and BaTiO₃, were missed by 0.4 to 0.6 J/m², and leave those figures nearly as they are. Only 16 of the listed crystals were compared, so the rest are unchecked, as are films of Sb, Bi and compounds.", "properties": {"work of adhesion": {"bar": "missed, with an error in a change of 0.73 J/m² where at most 0.45 was allowed, and 73% of signs right where 80% were needed", "least_change_taken_as_resolved": "0.8 J/m²"}}, "failed": {"a work of adhesion's change between two substrates": "an error in a change of 0.68 J/m², against a bar of 0.45 and 0.60 for predicting no change"}}, "warnings": ["A barrier below about 1 eV may be no barrier at all, since r²SCAN's Fermi level stops near its own conduction edge, which lies up to 0.8 eV below HSE06's.", "There is no Hubbard U, and no spin unless the metal is a magnet, so electrons that pass to the oxide's cations are poorly described.", "The film is perfectly ordered, and none of its elements is let gather at a face. Its contact angle is only formal."], "work_of_adhesion_J_per_m2": 1.08, "work_to_part_J_per_m2": 1.08, "work_to_part_before_sides_relax_J_per_m2": 1.4, "work_to_part_by_PET_MAD_J_per_m2": 0.81, "given_back_as_sides_relax_J_per_m2": {"film": 0.04, "ceramic": 0.28}, "contact_angle_degrees": 117, "metal_surface_energy_J_per_m2": 1.95, "ceramic_surface_energy_mean_of_both_faces_J_per_m2": 0.99, "first_layer_above_highest_ceramic_atom_angstrom": 1.8, "first_layer_to_nearest_ceramic_atom": {"Cu–O": {"least_angstrom": 1.88, "mean_angstrom": 2.44, "film_atoms": 8, "film_atoms_near_the_least": 3, "near_means_within_angstrom": 0.35}, "Cu–Nb": {"least_angstrom": 2.91, "mean_angstrom": 3.27, "film_atoms": 8, "film_atoms_near_the_least": 4, "near_means_within_angstrom": 0.35}, "Pd–O": {"least_angstrom": 2.04, "mean_angstrom": 2.51, "film_atoms": 8, "film_atoms_near_the_least": 3, "near_means_within_angstrom": 0.35}, "Pd–Nb": {"least_angstrom": 2.79, "mean_angstrom": 3.27, "film_atoms": 8, "film_atoms_near_the_least": 4, "near_means_within_angstrom": 0.35}}, "in_the_top_angstrom_of_a_cell_of_the_bare_face": "5 O and 2 Nb", "area_angstrom2": 100.8, "film_principal_strains": [0.0575, -0.0425], "angle_as_laid_between_film_shortest_in_plane_bond_and_face_shortest_repeat_degrees": 20.1, "k_mesh": [3, 3, 1], "electron_barrier_with_HSE06_edges_eV": 0.72, "ceramic_HSE06_gap_on_its_mesh_eV": 4.18, "barrier_range_over_the_middle_atoms_eV": 0.3, "barrier_definition": "The bulk's HSE06 conduction edge, lined up on the electrostatic potential at the slab's middle atoms, less the slab's r²SCAN+rVV10 Fermi level. The range is the span of those atoms' line-ups. That span is between single sites of a thin, relaxed slab, and isn't the mean's error. In 173 test designs the innermost atoms alone moved the mean by at most about 0.25 eV.", "bulk_HSE06_and_r2SCAN_edges_seconds_on_16_CPUs": 34, "crystals": ["Nb₂O₅ is indexed in C2/c, with a = 12.775 Å, b = 4.868 Å, c = 5.549 Å, β = 105.1°, as DFT relaxed it. It started from the Crystallography Open Database's entry 1528678, which PET-MAD relaxed first.", "CuPd is indexed in Pm-3m, with a = 2.966 Å, as DFT relaxed it. It started from the Crystallography Open Database's entry 9008813, which PET-MAD relaxed first."], "structure_relaxed_by_PET_MAD": {"cell_angstrom": [[6.449, 7.371, 0.0], [-7.221, 7.371, 0.0], [0.0, 0.0, 28.581]], "elements": ["O", "O", "O", "O", "O", "O", "O", "O", "Nb", "Nb", "Nb", "Nb", "O", "O", "O", "O", "Nb", "Nb", "Nb", "Nb", "O", "O", "O", "O", "O", "O", "O", "O", "O", "O", "O", "O", "O", "O", "O", "O", "Nb", "Nb", "Nb", "Nb", "O", "O", "O", "O", "Nb", "Nb", "Nb", "Nb", "O", "O", "O", "O", "O", "O", "O", "O", "O", "O", "O", "O", "O", "O", "O", "O", "Nb", "Nb", "Nb", "Nb", "O", "O", "O", "O", "Nb", "Nb", "Nb", "Nb", "O", "O", "O", "O", "O", "O", "O", "O", "Pd", "Pd", "Pd", "Pd", "Pd", "Pd", "Pd", "Pd", "Cu", "Cu", "Cu", "Cu", "Cu", "Cu", "Cu", "Cu", "Pd", "Pd", "Pd", "Pd", "Pd", "Pd", "Pd", "Pd", "Cu", "Cu", "Cu", "Cu", "Cu", "Cu", "Cu", "Cu", "Pd", "Pd", "Pd", "Pd", "Pd", "Pd", "Pd", "Pd", "Cu", "Cu", "Cu", "Cu", "Cu", "Cu", "Cu", "Cu", "Pd", "Pd", "Pd", "Pd", "Pd", "Pd", "Pd", "Pd", "Cu", "Cu", "Cu", "Cu", "Cu", "Cu", "Cu", "Cu"], "positions_angstrom": [[-4.644, 8.405, 5.5], [2.191, 8.405, 5.5], [-0.003, 7.089, 5.932], [-6.838, 7.089, 5.932], [0.567, 2.934, 6.226], [0.181, 10.305, 6.226], [-2.774, 10.184, 6.386], [-2.388, 2.813, 6.386], [-4.763, 10.003, 6.434], [2.073, 10.003, 6.434], [2.106, 6.618, 6.453], [-4.729, 6.618, 6.453], [2.406, 4.895, 5.97], [-4.43, 4.895, 5.97], [-1.462, 12.39, 7.196], [-1.076, 5.018, 7.196], [-1.288, 10.582, 7.415], [-0.902, 3.211, 7.415], [5.808, 6.946, 7.417], [-1.027, 6.946, 7.417], [3.912, 7.046, 7.075], [-2.923, 7.046, 7.075], [1.11, 6.429, 7.998], [-5.725, 6.429, 7.998], [-4.891, 9.398, 8.12], [1.944, 9.398, 8.12], [-0.643, 8.69, 8.31], [-0.257, 1.318, 8.31], [0.539, 3.811, 9.027], [0.153, 11.182, 9.027], [-2.437, 10.53, 9.089], [-2.051, 3.158, 9.089], [-1.478, 13.545, 9.51], [-1.092, 6.174, 9.51], [2.858, 5.498, 9.834], [-3.977, 5.498, 9.834], [0.945, 5.501, 9.843], [0.559, 12.872, 9.843], [1.108, 1.869, 9.9], [0.722, 9.241, 9.9], [-5.772, 7.511, 10.266], [1.063, 7.511, 10.266], [-2.896, 8.11, 10.394], [3.94, 8.11, 10.394], [4.298, 6.372, 10.744], [-2.533, 6.371, 10.744], [-2.767, 10.116, 10.786], [-2.377, 2.749, 10.786], [-4.685, 10.102, 10.835], [2.151, 10.096, 10.838], [-0.761, 9.494, 11.129], [-0.376, 2.118, 11.129], [0.585, 5.064, 11.604], [0.191, 12.436, 11.601], [-2.363, 11.788, 11.683], [-1.98, 4.423, 11.678], [5.584, 6.927, 12.338], [-1.226, 6.917, 12.314], [3.008, 6.168, 12.44], [-3.834, 6.209, 12.43], [-2.843, 9.237, 12.929], [4.012, 9.268, 12.912], [-5.701, 8.631, 13.182], [1.13, 8.685, 13.266], [-0.829, 8.627, 13.181], [-0.444, 1.256, 13.194], [-0.952, 12.361, 13.231], [-0.558, 5.0, 13.231], [-0.707, 10.615, 13.668], [-0.303, 3.241, 13.644], [-4.628, 11.059, 14.33], [2.206, 11.098, 14.416], [-4.267, 9.23, 14.14], [2.625, 9.274, 14.154], [2.84, 5.689, 14.142], [-4.002, 5.705, 14.122], [0.82, 5.756, 14.34], [0.436, 13.13, 14.294], [-2.472, 12.667, 14.47], [-2.096, 5.304, 14.412], [-1.122, 8.112, 14.835], [5.787, 8.138, 14.886], [-3.883, 7.457, 14.963], [2.978, 7.482, 14.87], [3.817, 9.532, 16.775], [-1.916, 4.92, 16.672], [0.265, 13.202, 16.692], [-1.118, 7.716, 16.84], [-5.477, 8.691, 16.794], [-0.507, 10.48, 16.771], [-4.756, 11.354, 16.689], [3.058, 6.803, 16.885], [-0.06, 3.137, 16.702], [0.609, 5.795, 16.538], [-3.675, 6.81, 16.811], [1.33, 8.693, 16.805], [-2.933, 9.557, 16.787], [2.033, 11.33, 16.639], [-2.283, 12.35, 16.527], [-1.53, 15.076, 16.715], [-0.693, 1.809, 18.852], [-0.031, 4.599, 18.806], [-4.333, 5.481, 18.837], [0.696, 7.295, 18.86], [-3.63, 8.276, 18.908], [1.415, 10.137, 18.876], [-2.877, 11.077, 18.819], [-2.216, 13.795, 18.817], [-2.53, 3.678, 18.834], [-1.878, 6.399, 18.847], [-6.192, 7.283, 18.838], [-1.132, 9.189, 18.891], [-5.451, 10.149, 18.865], [-0.422, 11.979, 18.836], [2.449, 5.436, 18.864], [3.166, 8.288, 18.925], [3.896, 9.555, 20.984], [-1.844, 4.948, 20.984], [0.285, 13.241, 20.984], [-1.134, 7.712, 20.984], [-5.454, 8.634, 20.984], [-0.424, 10.476, 20.984], [-4.745, 11.398, 20.984], [3.186, 6.791, 20.984], [-0.038, 3.105, 20.984], [0.671, 5.869, 20.984], [-3.649, 6.791, 20.984], [1.381, 8.634, 20.984], [-2.94, 9.555, 20.984], [2.09, 11.398, 20.984], [-2.23, 12.319, 20.984], [-1.52, 15.084, 20.984], [-0.393, 1.723, 23.081], [0.316, 4.487, 23.081], [-4.004, 5.409, 23.081], [1.026, 7.252, 23.081], [-3.294, 8.173, 23.081], [1.736, 10.016, 23.081], [-2.585, 10.937, 23.081], [-1.875, 13.701, 23.081], [-2.199, 3.566, 23.081], [-1.489, 6.33, 23.081], [-5.809, 7.251, 23.081], [-0.779, 9.094, 23.081], [-5.1, 10.016, 23.081], [-0.07, 11.858, 23.081], [2.831, 5.408, 23.081], [3.541, 8.173, 23.081]]}, "structure_relaxed_by_DFT": {"cell_angstrom": [[6.449, 7.371, 0.0], [-7.221, 7.371, 0.0], [0.0, 0.0, 28.581]], "elements": ["O", "O", "O", "O", "O", "O", "O", "O", "Nb", "Nb", "Nb", "Nb", "O", "O", "O", "O", "Nb", "Nb", "Nb", "Nb", "O", "O", "O", "O", "O", "O", "O", "O", "O", "O", "O", "O", "O", "O", "O", "O", "Nb", "Nb", "Nb", "Nb", "O", "O", "O", "O", "Nb", "Nb", "Nb", "Nb", "O", "O", "O", "O", "O", "O", "O", "O", "O", "O", "O", "O", "O", "O", "O", "O", "Nb", "Nb", "Nb", "Nb", "O", "O", "O", "O", "Nb", "Nb", "Nb", "Nb", "O", "O", "O", "O", "O", "O", "O", "O", "Pd", "Pd", "Pd", "Pd", "Pd", "Pd", "Pd", "Pd", "Cu", "Cu", "Cu", "Cu", "Cu", "Cu", "Cu", "Cu", "Pd", "Pd", "Pd", "Pd", "Pd", "Pd", "Pd", "Pd", "Cu", "Cu", "Cu", "Cu", "Cu", "Cu", "Cu", "Cu", "Pd", "Pd", "Pd", "Pd", "Pd", "Pd", "Pd", "Pd", "Cu", "Cu", "Cu", "Cu", "Cu", "Cu", "Cu", "Cu", "Pd", "Pd", "Pd", "Pd", "Pd", "Pd", "Pd", "Pd", "Cu", "Cu", "Cu", "Cu", "Cu", "Cu", "Cu", "Cu"], "positions_angstrom": [[-4.644, 8.405, 5.5], [2.191, 8.405, 5.5], [-0.003, 7.089, 5.932], [-6.838, 7.089, 5.932], [0.567, 2.934, 6.226], [0.181, 10.305, 6.226], [-2.774, 10.184, 6.386], [-2.388, 2.813, 6.386], [-4.763, 10.003, 6.434], [2.073, 10.003, 6.434], [2.106, 6.618, 6.453], [-4.729, 6.618, 6.453], [2.406, 4.895, 5.97], [-4.43, 4.895, 5.97], [-1.462, 12.39, 7.196], [-1.076, 5.018, 7.196], [-1.288, 10.582, 7.415], [-0.902, 3.211, 7.415], [5.808, 6.946, 7.417], [-1.027, 6.946, 7.417], [3.912, 7.046, 7.075], [-2.923, 7.046, 7.075], [1.11, 6.429, 7.998], [-5.725, 6.429, 7.998], [-4.891, 9.398, 8.12], [1.944, 9.398, 8.12], [-0.643, 8.69, 8.31], [-0.257, 1.318, 8.31], [0.539, 3.811, 9.027], [0.153, 11.182, 9.027], [-2.437, 10.53, 9.089], [-2.051, 3.158, 9.089], [-1.478, 13.545, 9.51], [-1.092, 6.174, 9.51], [2.858, 5.498, 9.834], [-3.977, 5.498, 9.834], [0.945, 5.501, 9.843], [0.559, 12.872, 9.843], [1.108, 1.869, 9.9], [0.722, 9.241, 9.9], [-5.772, 7.511, 10.266], [1.063, 7.511, 10.266], [-2.896, 8.11, 10.394], [3.94, 8.11, 10.394], [4.293, 6.378, 10.763], [-2.538, 6.377, 10.764], [-2.77, 10.118, 10.804], [-2.382, 2.752, 10.801], [-4.689, 10.108, 10.826], [2.145, 10.106, 10.829], [-0.756, 9.501, 11.099], [-0.372, 2.125, 11.097], [0.594, 5.065, 11.587], [0.188, 12.438, 11.582], [-2.36, 11.784, 11.662], [-1.97, 4.419, 11.65], [5.593, 6.919, 12.306], [-1.213, 6.908, 12.279], [3.02, 6.194, 12.389], [-3.819, 6.216, 12.393], [-2.824, 9.249, 12.895], [4.031, 9.284, 12.865], [-5.708, 8.626, 13.151], [1.134, 8.698, 13.252], [-0.817, 8.627, 13.169], [-0.439, 1.256, 13.179], [-0.969, 12.368, 13.245], [-0.561, 5.006, 13.241], [-0.704, 10.618, 13.653], [-0.293, 3.241, 13.626], [-4.648, 11.08, 14.216], [2.186, 11.122, 14.339], [-4.281, 9.253, 14.122], [2.639, 9.3, 14.146], [2.82, 5.7, 14.104], [-4.019, 5.712, 14.102], [0.815, 5.784, 14.299], [0.421, 13.181, 14.241], [-2.486, 12.677, 14.424], [-2.096, 5.313, 14.358], [-1.096, 8.055, 14.789], [5.76, 8.118, 14.842], [-3.842, 7.461, 14.89], [2.993, 7.488, 14.799], [3.778, 9.562, 16.683], [-1.964, 4.931, 16.637], [0.245, 13.235, 16.638], [-1.153, 7.741, 16.802], [-5.476, 8.72, 16.692], [-0.554, 10.507, 16.742], [-4.784, 11.385, 16.651], [3.011, 6.832, 16.821], [-0.094, 3.148, 16.675], [0.57, 5.803, 16.571], [-3.706, 6.84, 16.761], [1.298, 8.739, 16.757], [-2.97, 9.589, 16.74], [1.976, 11.344, 16.628], [-2.315, 12.387, 16.54], [-1.555, 15.122, 16.688], [-0.664, 1.815, 18.792], [0.016, 4.589, 18.773], [-4.286, 5.491, 18.781], [0.752, 7.305, 18.795], [-3.588, 8.272, 18.846], [1.457, 10.143, 18.827], [-2.826, 11.073, 18.773], [-2.173, 13.805, 18.765], [-2.488, 3.678, 18.786], [-1.82, 6.399, 18.805], [-6.142, 7.302, 18.771], [-1.08, 9.179, 18.852], [-5.395, 10.14, 18.803], [-0.363, 11.998, 18.79], [2.51, 5.449, 18.815], [3.216, 8.288, 18.866], [3.891, 9.57, 20.92], [-1.849, 4.963, 20.92], [0.28, 13.256, 20.92], [-1.139, 7.727, 20.92], [-5.459, 8.648, 20.92], [-0.429, 10.491, 20.92], [-4.75, 11.413, 20.92], [3.181, 6.806, 20.92], [-0.043, 3.12, 20.92], [0.666, 5.884, 20.92], [-3.654, 6.806, 20.92], [1.376, 8.648, 20.92], [-2.944, 9.57, 20.92], [2.086, 11.413, 20.92], [-2.235, 12.334, 20.92], [-1.525, 15.098, 20.92], [-0.398, 1.738, 23.017], [0.312, 4.502, 23.017], [-4.009, 5.423, 23.017], [1.021, 7.266, 23.017], [-3.299, 8.188, 23.017], [1.731, 10.03, 23.017], [-2.59, 10.952, 23.017], [-1.88, 13.716, 23.017], [-2.204, 3.58, 23.018], [-1.494, 6.345, 23.018], [-5.814, 7.266, 23.018], [-0.784, 9.109, 23.018], [-5.104, 10.03, 23.018], [-0.074, 11.873, 23.018], [2.826, 5.423, 23.018], [3.536, 8.188, 23.018]]}, "run_times": ["search of a film's placings with PET-MAD (148 atoms): 168 s on 16 vCPUs (AMD EPYC).", "r²SCAN+rVV10 relaxation of a slab, 5 runs (64 to 148 atoms): 60 to 484 s each on 16 vCPUs (AMD EPYC, Intel Xeon).", "r²SCAN+rVV10 levels of a slab (148 atoms): 304 s on 16 vCPUs (Intel Xeon)."]}